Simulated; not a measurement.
{"formula": "Cu2Zn0.875Mg0.125SiS4", "space_group": "Pmn2_1", "property": "random alloy", "of": {"alloy": "Cu2Zn1-xMgxSiS4", "x": 0.125}, "method": {"name": "r²SCAN on a special quasirandom cell of 128 atoms, at 0 K and without the entropy of mixing; the gap is HSE06's without spin–orbit coupling, self-consistent on one k-point, plus what a dense mesh adds in the end members, and with degenerate band edges averaged", "program": "The DFT code, and icet 4.0 for the arrangement", "known_error": "In our tests on 80 compounds of Cu or Ag, HSE06 missed the measured gap by 0.35 eV on average, and was usually too narrow."}, "notes": ["A point with no name holds a band edge of an end member, and in the alloy may lie on a valley's slope.", "In our tests two codes' mixing energies differed by up to 1.3 meV per atom, which here would be 0.10 eV in the interaction parameter.", "The cell holds only 2 Mg atoms, so it is a rough stand-in for a random alloy, above all for the bowing.", "The distances are means over each shared site's 4 nearest atoms.", "Coordinates of k are in the reciprocal axes of the conventional cell."], "values": {"band_gap_eV": 2.69, "band_gap_with_spin_orbit_eV": 2.69, "gap_type": "direct", "valence_top_at": "Γ", "conduction_bottom_at": "Γ", "gaps_to_the_conduction_edge_at_other_points_eV": {"near k = (0, 0, 0.4)": 3.04, "near k = (0, 0, 0.22)": 3.06}, "bowing_at_this_x_eV": 0.29, "end_members_gaps_in_this_structure_eV": {"Cu2ZnSiS4": 2.67, "Cu2MgSiS4": 3.07}, "mixing_energy_meV_per_atom": 0.6, "interaction_parameter_eV_per_shared_site": 0.043, "formation_energy_eV_per_atom": -0.698, "density_g_per_cm3": 3.96, "volume_Å3_per_atom": 18.0, "volume_above_vegards_law_percent": 0.0, "mean_nearest_neighbour_distances_Å": {"Zn–S": 2.35, "Mg–S": 2.44}}, "structure": {"cell": {"a": 7.341, "b": 6.408, "c": 6.123}, "sites": [["Cu", "4b", 0.248, 0.1724, 0], [{"Zn": 0.875, "Mg": 0.125}, "2a", 0, 0.3477, 0.4907], ["Si", "2a", 0, 0.6712, 0.99], ["S", "2a", 0, 0.3557, 0.8756], ["S", "2a", 0, 0.6822, 0.3402], ["S", "4b", 0.236, 0.8345, 0.8708]], "relaxed_in": "r²SCAN", "starting_structure": "one between the relaxed Cu2ZnSiS4 and Cu2MgSiS4, both begun in the structure of Cu2ZnSiS4, which is a measured one from the Crystallography Open Database"}, "ground_state": {"method": "r²SCAN", "program": "dft", "energy_above_hull_meV_per_atom": 3}, "notes_on_the_results": {"notes": ["The structure is the supercell's average, in Cu2ZnSiS4's symmetry, and the atoms lie up to 0.10 Å from its sites. A learned potential took the relaxation's first steps, and DFT finished it.", "The formation energy is relative to fcc Cu, hcp Zn, hcp Mg, diamond Si and orthorhombic S₈."]}, "run_times": {"this_property": ["r²SCAN single point, 2 runs (16 atoms): 17 s (150 k-points) and 30 s (36 k-points, spin-polarised) on 4 vCPUs (AMD EPYC).", "r²SCAN relaxation (16 atoms, 36 k-points, 4 steps): 11 s on 4 vCPUs (AMD EPYC).", "r²SCAN single point with band energies (16 atoms, 36 k-points, bands at 72 k-points): 8 s on 16 vCPUs (AMD EPYC).", "r²SCAN single point with band energies (16 atoms, 36 k-points, bands at 4 k-points): 16 s on 4 vCPUs (AMD EPYC).", "The learned potential PET-MAD, first guess at the structure, which DFT may not use (16 atoms): 14 s on 4 vCPUs (AMD EPYC).", "r²SCAN single point, 4 runs (16 atoms): from 23 s (36 k-points, spin-polarised) to 33 s (64 k-points) on 4 vCPUs (AMD EPYC), summing to 1.8 min.", "r²SCAN relaxation (16 atoms, 36 k-points, 5 steps): 21 s on 4 vCPUs (AMD EPYC).", "r²SCAN relaxation (128 atoms, 2×2×2 k-mesh, 4 steps): 2.1 min on 16 vCPUs (AMD EPYC).", "r²SCAN single point with band energies, 2 runs: 12 s (16 atoms, 36 k-points, bands at 72 k-points) and 51 s (128 atoms, 1 k-point, bands at 4 k-points) on 16 vCPUs (AMD EPYC).", "r²SCAN single point with band energies, 3 runs (16 atoms, bands at 4 k-points): from 9 s to 14 s (both of those: 8 k-points) on 4 vCPUs (AMD EPYC), summing to 36 s.", "The learned potential PET-MAD, relaxations of the shaken end members, with the choice of their supercell (128 atoms): 54 s on 4 vCPUs (AMD EPYC).", "HSE06 single point with band energies, 4 runs (16 atoms, bands at 4 k-points): from 26 s to 40 s (both of those: 36 k-points) on 16 vCPUs (AMD EPYC), summing to 2.1 min.", "icet and the learned potential PET-MAD, search for a special quasirandom structure, and its relaxation to start DFT from (128 atoms): 49 s on 4 vCPUs (AMD EPYC).", "r²SCAN+SOC single point with band energies, 2 runs (16 atoms, 8 k-points, bands at 4 k-points): 27 to 36 s each on 4 vCPUs (AMD EPYC).", "HSE06 single point with unfolded bands (128 atoms, 1 k-point, bands at 4 k-points): 42 min on 32 vCPUs (AMD EPYC).", "Together these used 24 vCPU-hours.", "Its runs, timed or not, include those on its pure end members."]}}